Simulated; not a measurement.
{"material": "amorphous Ta₀.₆Al₀.₄O₁.₈N₀.₂ on 4H-SiC", "family": "amorphous insulators on GaN and silicon carbide", "design": {"channel": "4H-SiC", "host": "Ta", "guest": "Al", "share": 0.4, "nitrogen": 0.1}, "what": "one cell of amorphous Ta₀.₆Al₀.₄O₁.₈N₀.₂", "formula": "Al14Ta21N7O63", "method": "Quenched from the melt with the learned potential PET-MAD, which also gave the vibrations, and relaxed with its cell in r²SCAN (our DFT code). The gap with vibrations is from one snapshot, so its difference from the gap at rest is noisy. A gap is at Γ. It passes over one filled level for every 20 anions, and up to as many empty ones that are spread over fewer than ten atoms. The optical permittivity is from r²SCAN in VASP.", "check_against_measurements": {"summary": "Barriers for holes were compared with 18 photoemission values from three groups, mostly of simple oxides on GaN. A change of insulator within one group's values was 0.63 eV off, against 1.03 eV for predicting no change, but among the metal oxides alone it was hardly better than predicting no change. Barriers for electrons failed the same check (1.6 eV off, no better than no change), and oxynitrides, the interface's own dipole and the other properties are unchecked.", "properties": {"barrier for holes": {"bar": "missed, with an error in a change of 0.63 eV, where 0.5 was allowed and predicting no change gives 1.03", "least_change_taken_as_resolved": "0.65 eV"}}, "failed": {"barrier for electrons": "an error in a change of 1.63 eV, against a bar of 0.50 and 1.60 for predicting no change"}}, "known_limit": "Against 12 measured cases on GaN and SiC, ten of this method's conduction edges were within about 0.8 eV, as often high as low. MgO's was about 3 eV too low, and that of an oxide of Al and Ti 1.5 eV too high. So a change in the barrier for electrons between insulators was no better than predicting none.", "caveats": ["By our own rule, a cell is partly crystallised if its cations' strongest Bragg peak is over half a perfect crystal's. Glassy ones have 0.15 to 0.4 of it, and some lie between.", "The hybrid's gaps of these glasses can miss those of real films by about 2 eV either way. Silica's is 9.9 eV against a measured 8.9 (Afanas'ev and Stesmans, 2000), and MgO's barriers on GaN are 2.3 eV for holes and 0.1 for electrons, against a measured 1.2 and 2.8 (Supardan and colleagues, 2019)."], "quench_ps": 14.4, "partly_crystallised": false, "density_g_cm3": 5.506, "optical_permittivity_zz": 3.415, "gap_ev": {"r2scan": 3.84, "hse06": 4.749, "dielectric_dependent_pbe0": 5.866, "dielectric_dependent_pbe0_with_vibrations": 5.739}, "cations": {"Al": {"anions_around": 4.286, "median_bond_angstrom": 1.789}, "Ta": {"anions_around": 5.286, "median_bond_angstrom": 1.942}}, "largest_force_left_ev_angstrom": 0.045, "structure_from_learned_potential": {"lattice_angstrom": [[11.707, 0.0, 0.0], [0.0, 11.707, 0.0], [0.0, 0.0, 11.707]], "sites_fractional": [["Ta", 0.0298, 0.2617, 0.8201], ["O", 0.2285, 0.7757, 0.3747], ["Ta", 0.9052, 0.8773, 0.9134], ["Ta", 0.4909, 0.6627, 0.5839], ["Al", 0.2909, 0.7925, 0.7482], ["O", 0.3233, 0.5468, 0.0734], ["O", 0.8547, 0.7598, 0.2505], ["Ta", 0.9011, 0.556, 0.9469], ["Ta", 0.9076, 0.7068, 0.3974], ["O", 0.2762, 0.4792, 0.8518], ["Ta", 0.3517, 0.596, 0.928], ["O", 0.3613, 0.6432, 0.4979], ["N", 0.4486, 0.4796, 0.6344], ["O", 0.5703, 0.0306, 0.4638], ["O", 0.542, 0.9453, 0.8728], ["O", 0.239, 0.6877, 0.8406], ["O", 0.6702, 0.8523, 0.6973], ["Al", 0.5703, 0.2402, 0.9235], ["O", 0.2497, 0.3471, 0.5412], ["N", 0.4908, 0.2122, 0.5939], ["O", 0.873, 0.0714, 0.2783], ["Ta", 0.5421, 0.4555, 0.7654], ["O", 0.78, 0.3814, 0.1872], ["Al", 0.1487, 0.5395, 0.7969], ["Al", 0.6682, 0.4323, 0.0964], ["O", 0.2965, 0.3329, 0.1724], ["Ta", 0.1437, 0.4662, 0.5234], ["O", 0.2747, 0.1233, 0.0893], ["O", 0.4426, 0.1226, 0.2932], ["O", 0.5616, 0.7905, 0.506], ["O", 0.7127, 0.2345, 0.5157], ["O", 0.4123, 0.7527, 0.9726], ["O", 0.8499, 0.1841, 0.1049], ["O", 0.5858, 0.5556, 0.4465], ["Al", 0.7103, 0.5598, 0.5283], ["N", 0.6365, 0.6035, 0.6663], ["O", 0.6412, 0.7386, 0.8947], ["Ta", 0.8819, 0.2792, 0.5145], ["Al", 0.9036, 0.0062, 0.4092], ["O", 0.4667, 0.9463, 0.1013], ["O", 0.0627, 0.3733, 0.1838], ["O", 0.504, 0.5568, 0.8879], ["Al", 0.8042, 0.2181, 0.2473], ["Al", 0.827, 0.2701, 0.9854], ["O", 0.8835, 0.3053, 0.3476], ["Ta", 0.1412, 0.9875, 0.7158], ["O", 0.1157, 0.1466, 0.743], ["N", 0.6747, 0.3586, 0.7291], ["Al", 0.9449, 0.0692, 0.1436], ["O", 0.7244, 0.5578, 0.0338], ["O", 0.9527, 0.9562, 0.0481], ["O", 0.0356, 0.7055, 0.5062], ["O", 0.8662, 0.7331, 0.9935], ["Ta", 0.1298, 0.8322, 0.4862], ["Ta", 0.6371, 0.2107, 0.6638], ["O", 0.9117, 0.5664, 0.1279], ["O", 0.0735, 0.14, 0.1747], ["N", 0.9378, 0.556, 0.3552], ["O", 0.0466, 0.587, 0.9001], ["O", 0.805, 0.4477, 0.556], ["Ta", 0.1629, 0.2556, 0.1147], ["O", 0.6616, 0.6189, 0.2404], ["O", 0.5089, 0.1819, 0.0454], ["O", 0.1863, 0.5335, 0.3873], ["Ta", 0.7594, 0.6912, 0.1374], ["Al", 0.8141, 0.4276, 0.7075], ["N", 0.8208, 0.5544, 0.8019], ["O", 0.0718, 0.4042, 0.7713], ["O", 0.1567, 0.5621, 0.6464], ["O", 0.6637, 0.1983, 0.2892], ["O", 0.1198, 0.2644, 0.9606], ["Ta", 0.929, 0.448, 0.2368], ["O", 0.8993, 0.2973, 0.684], ["Al", 0.3807, 0.4552, 0.1755], ["Al", 0.2934, 0.6367, 0.3688], ["O", 0.0202, 0.3706, 0.5069], ["Al", 0.5495, 0.5383, 0.303], ["N", 0.4779, 0.3377, 0.3982], ["Ta", 0.5401, 0.8406, 0.9883], ["O", 0.6819, 0.3203, 0.9898], ["O", 0.6915, 0.0488, 0.6534], ["O", 0.278, 0.9433, 0.7809], ["Ta", 0.7299, 0.7025, 0.7708], ["O", 0.4804, 0.3294, 0.8458], ["O", 0.7867, 0.6849, 0.4947], ["Ta", 0.6551, 0.9192, 0.5412], ["O", 0.3981, 0.5652, 0.2851], ["O", 0.8978, 0.1919, 0.8799], ["O", 0.6301, 0.1445, 0.8245], ["O", 0.923, 0.1273, 0.5004], ["O", 0.5364, 0.4428, 0.1736], ["O", 0.7894, 0.9208, 0.4612], ["O", 0.4242, 0.7424, 0.7039], ["Al", 0.6638, 0.9901, 0.7952], ["O", 0.1239, 0.9907, 0.5539], ["O", 0.6613, 0.8122, 0.1005], ["Ta", 0.5532, 0.1877, 0.3995], ["O", 0.9985, 0.8859, 0.3964], ["O", 0.1866, 0.8122, 0.6403], ["O", 0.8704, 0.784, 0.776], ["Ta", 0.4203, 0.0936, 0.1369], ["O", 0.7782, 0.9634, 0.8898], ["O", 0.0318, 0.9303, 0.8151], ["Ta", 0.4123, 0.3475, 0.5439], ["O", 0.9097, 0.3949, 0.9643]]}, "structure_after_r2scan": {"lattice_angstrom": [[11.989, 0.184, 0.207], [0.184, 11.367, -0.238], [0.207, -0.238, 11.704]], "sites_fractional": [["Ta", 0.0266, 0.2695, 0.8239], ["O", 0.2329, 0.7713, 0.3757], ["Ta", 0.8982, 0.8741, 0.9094], ["Ta", 0.4913, 0.668, 0.5845], ["Al", 0.2819, 0.7935, 0.749], ["O", 0.3245, 0.5489, 0.0817], ["O", 0.829, 0.7617, 0.2572], ["Ta", 0.8954, 0.5577, 0.9478], ["Ta", 0.8954, 0.7276, 0.402], ["O", 0.2682, 0.4822, 0.8629], ["Ta", 0.3417, 0.6038, 0.9364], ["O", 0.3682, 0.6417, 0.4996], ["N", 0.4496, 0.4831, 0.6419], ["O", 0.6019, 0.0256, 0.4585], ["O", 0.5456, 0.9517, 0.8863], ["O", 0.2298, 0.6929, 0.8443], ["O", 0.6689, 0.8505, 0.7021], ["Al", 0.573, 0.2446, 0.9232], ["O", 0.2679, 0.3438, 0.5278], ["N", 0.5016, 0.2117, 0.5811], ["O", 0.8799, 0.0695, 0.2717], ["Ta", 0.544, 0.4642, 0.7666], ["O", 0.7833, 0.377, 0.1867], ["Al", 0.1481, 0.5473, 0.8012], ["Al", 0.6705, 0.4288, 0.1028], ["O", 0.3074, 0.3177, 0.1676], ["Ta", 0.1529, 0.4599, 0.5266], ["O", 0.27, 0.1143, 0.0865], ["O", 0.447, 0.1345, 0.3019], ["O", 0.5569, 0.801, 0.5153], ["O", 0.7283, 0.2309, 0.5143], ["O", 0.3967, 0.7682, 0.9785], ["O", 0.8605, 0.1799, 0.0981], ["O", 0.59, 0.5653, 0.4523], ["Al", 0.7121, 0.5685, 0.5289], ["N", 0.6341, 0.6049, 0.6716], ["O", 0.6318, 0.7396, 0.9015], ["Ta", 0.8923, 0.2838, 0.5105], ["Al", 0.9146, 0.005, 0.3985], ["O", 0.4637, 0.9654, 0.1126], ["O", 0.0683, 0.3832, 0.1857], ["O", 0.4908, 0.569, 0.8903], ["Al", 0.8111, 0.2198, 0.2414], ["Al", 0.8303, 0.2622, 0.9799], ["O", 0.8877, 0.3086, 0.3433], ["Ta", 0.131, 0.9858, 0.7133], ["O", 0.1131, 0.1516, 0.7395], ["N", 0.6736, 0.3572, 0.7239], ["Al", 0.9537, 0.0641, 0.1371], ["O", 0.7215, 0.5506, 0.0303], ["O", 0.9597, 0.9448, 0.0421], ["O", 0.0189, 0.7134, 0.5109], ["O", 0.8461, 0.7328, 0.994], ["Ta", 0.1248, 0.8262, 0.4845], ["Ta", 0.6433, 0.2068, 0.6539], ["O", 0.9009, 0.5653, 0.1264], ["O", 0.0736, 0.1415, 0.1713], ["N", 0.9231, 0.5678, 0.3551], ["O", 0.0353, 0.5975, 0.8991], ["O", 0.8072, 0.4535, 0.5536], ["Ta", 0.1627, 0.254, 0.1113], ["O", 0.6586, 0.5853, 0.242], ["O", 0.501, 0.1906, 0.0395], ["O", 0.1887, 0.5345, 0.3949], ["Ta", 0.7406, 0.682, 0.1466], ["Al", 0.8083, 0.4277, 0.7043], ["N", 0.8137, 0.5511, 0.8066], ["O", 0.0754, 0.4091, 0.7701], ["O", 0.1628, 0.5637, 0.6493], ["O", 0.6742, 0.1889, 0.2804], ["O", 0.1172, 0.2633, 0.9613], ["Ta", 0.9265, 0.451, 0.2383], ["O", 0.9033, 0.303, 0.68], ["Al", 0.386, 0.4474, 0.1699], ["Al", 0.2991, 0.6302, 0.3736], ["O", 0.0297, 0.3694, 0.5018], ["Al", 0.547, 0.5017, 0.3179], ["N", 0.5117, 0.3536, 0.3989], ["Ta", 0.5268, 0.8461, 0.9984], ["O", 0.6878, 0.3117, 0.9904], ["O", 0.7054, 0.0409, 0.6514], ["O", 0.2618, 0.9468, 0.7838], ["Ta", 0.7249, 0.7005, 0.7784], ["O", 0.4878, 0.3398, 0.8503], ["O", 0.7736, 0.7065, 0.5068], ["Ta", 0.6748, 0.9075, 0.5407], ["O", 0.4018, 0.5478, 0.2914], ["O", 0.8995, 0.1833, 0.8674], ["O", 0.6255, 0.1453, 0.8152], ["O", 0.9365, 0.1282, 0.49], ["O", 0.5351, 0.4227, 0.1669], ["O", 0.8123, 0.9126, 0.4574], ["O", 0.4173, 0.7458, 0.7093], ["Al", 0.6634, 0.9889, 0.7983], ["O", 0.1079, 0.9865, 0.5506], ["O", 0.6317, 0.7961, 0.1161], ["Ta", 0.5667, 0.1811, 0.3926], ["O", 0.0065, 0.8781, 0.376], ["O", 0.1872, 0.8101, 0.6353], ["O", 0.8647, 0.7782, 0.7728], ["Ta", 0.4118, 0.1186, 0.1411], ["O", 0.7743, 0.9676, 0.8949], ["O", 0.019, 0.9299, 0.8063], ["Ta", 0.4265, 0.3534, 0.5393], ["O", 0.9142, 0.3876, 0.9536]]}, "run_times": ["r²SCAN and HSE06 on the channel's crystal in our DFT code (8 atoms): 8 s on 16 vCPUs (Intel Xeon).", "melt, quench and vibrations of the glass with PET-MAD, 6 runs (105 atoms): 2,579 to 3,092 s each on 4 vCPUs (AMD EPYC).", "r²SCAN relaxation of the glass in our DFT code, 6 runs (105 atoms): 155 to 717 s each on 16 vCPUs (AMD EPYC, Intel Xeon).", "levels of the glass in our DFT code, once with HSE06 and twice with dielectric-dependent PBE0, 6 runs (105 atoms): 257 to 639 s each on 16 vCPUs (AMD EPYC, Intel Xeon).", "melt and quench of the insulator on the channel with PET-MAD, 10 runs (279 atoms): 1,006 to 2,293 s each on 16 vCPUs (AMD EPYC).", "r²SCAN relaxation of the stack in our DFT code, 10 runs (375 atoms): 173 to 444 s each on 16 vCPUs (AMD EPYC, Intel Xeon)."]}